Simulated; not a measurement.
{"formula": "CaLa2Ni8Pt", "space_group": "R-3m", "property": "magnetic ground state among collinear orders", "method": {"name": "r²SCAN", "program": "dft", "known_error": "On metals of V to Ni other than oxides and halides in our tests, it told rightly whether a magnet has a net moment or is an antiferromagnet in 82 of 96, made strong magnets' net moments 14% too large on average, and gave moments to 13 of 22 that have no magnetic order. Its competing phases and elements may have used any of our builds. Put on one zero, their energies agreed within 0.13 meV per atom in nine of ten, but about one magnetic run in fifty ended in another state."}, "notes": ["The moments are spins alone, and a site's is that within a sphere whose radius is about 0.4 of its atom's shortest bond.", "A label such as Ni1 counts that element's sites, in the structure's order.", "The values with spin–orbit coupling rest on a further run, with no atom moved and the spins started along c. All the others leave it out.", "Moments that are too large can reverse the polarisation's sign, as they do in iron.", "In our tests r²SCAN made most magnetic metals' net moments too large, a few by over half. A weak moment can be several times too large, and even a large one may not be real."], "caution": "Some of these results are doubtful; see the notes after them.", "values": {"magnetic_order": "ferromagnetic", "kind_of_order_is_decided_in_this_method": false, "net_moment_μB_per_formula_unit": 1.95, "magnetisation_T": 0.12, "site_moments_μB": {"Ca": -0.04, "La": -0.07, "Ni1": 0.48, "Ni2": 0.3}, "spin_polarisation_at_fermi_level_percent": -51, "with_spin_orbit": {"sizes_of_spin_moments_μB": {"Ni": {"from": 0.31, "to": 0.5}}, "net_spin_moment_μB_per_formula_unit": 2.11}, "without_it_on_the_same_k_points": {"sizes_of_spin_moments_μB": {"Ni": {"from": 0.3, "to": 0.5}}, "net_spin_moment_μB_per_formula_unit": 2.08}, "list_of_orders": [{"order": "parallel spins", "energy_meV_per_magnetic_atom": 0}, {"order": "spins opposed in none of the Ni1–Ni2 pairs at 2.43 Å, none of the Ni1–Ni1 pairs at 2.90 Å and all of the Ni2–Ni2 pairs at 4.79 Å", "energy_meV_per_magnetic_atom": 0.4}, {"order": "spins opposed in 1/3 of the Ni1–Ni2 pairs at 2.43 Å, 1/3 of the Ni1–Ni1 pairs at 2.90 Å and 1/3 of the Ni2–Ni2 pairs at 4.79 Å", "energy_meV_per_magnetic_atom": 15.5}]}, "structure": {"cell": {"a": 5.028, "c": 25.25}, "sites": [["Ca", "3a", 0, 0, 0], ["La", "6c", 0, 0, 0.1332], ["Ni", "6c", 0, 0, 0.3325], ["Ni", "18h", 0.166, 0.834, 0.2571], ["Pt", "3b", 0, 0, 0.5]], "relaxed_in": "r²SCAN", "starting_structure": "a calculated one from the Open Quantum Materials Database"}, "ground_state": {"method": "r²SCAN", "program": "dft", "energy_above_hull_meV_per_atom": 65}, "notes_on_the_results": {"notes": ["By their coarse meshes of k-points, the list's energies can be several meV off.", "The polarisation is averaged over about 0.1 eV, and is negative since it favours the minority spin.", "The magnetic order is undecided, since the lowest states are too close to rank with confidence. One of them has opposed spins and no net moment, and the values are for another. DFT often gives a metal weak moments that the real one lacks, so this one's may not be real.", "This is the lowest state found from 32 collinear starts. The list's distances and energies, per Ni, are from rougher runs with fewer k-points, on the structure relaxed from parallel spins. With the full k-points, and relaxed only where that promised a gain, the best other state lies 0.4 meV per Ni higher. The list leaves out further states, from +15.7 up."]}}